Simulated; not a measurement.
{"formula": "Ba3Ca2Sb4", "space_group": "C2/m", "property": "Bader charges", "method": {"name": "r²SCAN+rVV10, with Bader's analysis of the density", "program": "our DFT code", "known_error": "In our tests on over 100 crystals, our DFT code's and VASP's mean charges of an element differed by 0.01 e in the median, and by about 0.3 e at most, in perchlorates, where our DFT code's match a calculation with all the electrons."}, "notes": ["Sites are numbered by element in the order of the structure's list, and are given only where an element's atoms differ by 0.05 e or more.", "A Bader charge is not an oxidation state: in a salt it's usually smaller, and in an alloy it also counts how the atoms share the space.", "Our own script averages the atoms' charges, and gives any maximum of the density on a bond between two like atoms of a non-metal or metalloid to those atoms.", "Electrons between the atoms, as in an electride, count as an atom's unless the density has a maximum there.", "The values leave out spin–orbit coupling."], "caution": "The crystal's structure or ground state is in some doubt; see the notes after the results.", "structure": {"cell": {"a": 18.138, "b": 5.242, "c": 7.673, "beta": 109.14}, "sites": [["Ba", "2a", 0, 0, 0], ["Ba", "4i", 0.1378, 0, 0.5683], ["Ca", "4i", 0.3298, 0, -0.0023], ["Sb", "4i", 0.2133, 0, 0.2121], ["Sb", "4i", 0.4982, 0, 0.3127]], "relaxed_in": "r²SCAN+rVV10", "starting_structure": "a calculated one from the Alexandria database"}, "values": {"mean_charges_e": {"Ba": 1.3, "Ca": 1.36, "Sb": -1.66}, "charges_of_unlike_sites_e": {"Ba1": 1.26, "Ba2": 1.33, "Sb1": -1.97, "Sb2": -1.34}, "mean_basin_volumes_Å3": {"Ba": 31.2, "Ca": 16.2, "Sb": 54.6}}, "ground_state": {"method": "r²SCAN+rVV10", "program": "our DFT code", "energy_above_hull_meV_per_atom": 69, "magnetic_order": "none"}, "notes_on_the_results": {"notes": ["The remaining notes are on the crystal's structure and ground state.", "The ground state's bands, in r²SCAN+rVV10, touch or overlap only slightly, and that functional can close a real gap."]}, "run_times": {"this_property": ["Our DFT code, r²SCAN+rVV10 single point with Bader charges (9 atoms, 135 k-points): 13 s on 16 vCPUs (AMD EPYC)."]}}